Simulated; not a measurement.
{"formula": "SiO2", "space_group": "I-42d", "property": "point defect", "of": {"defect": "F on O's site"}, "method": {"name": "DD-RSH-CAM supercell at one k-point, with the atoms held where r²SCAN left them after a search in PBEsol, and corrected for its size", "program": "VASP 6.6.1, with our DFT code for the band gap and the permittivities, and pydefect 0.10.1 for the correction", "known_error": "Seventeen donors' levels were 0.19 eV from measured ones on average, but the six deeper than 0.1 eV were 0.4 off and the worst 1.7."}, "notes": ["Charges from +1 to −1 were calculated, in a supercell of 48 atoms whose images lie 9.9 Å apart. There, at one mean-value k-point, away from Γ, VASP relaxed nine defect structures with PBEsol, and then, with r²SCAN, the best at each charge that the defect held. A relaxation stops, often at its first step in the second functional, once it is predicted to gain under 4 meV more in the first or 8 meV in the second, and that gain is counted. One that runs out of steps may have up to 50 meV left. The size correction (after Kumagai and Oba) uses a static permittivity of 3.7 to 3.9 by axis.", "Only the nearest neighbours are listed, so longer bonds may be left out.", "In our tests on nine oxides of Zn, Cd or main-group metals, DD-RSH-CAM's gap was always wider than the measured one, by 0.7 eV on average. So this gap may be too wide, and levels may lie nearer one edge or both than is given.", "The remaining notes are on the crystal's structure and ground state.", "A real form can lie above another if it is made at high pressure or temperature. DFT can also misrank two forms, as r²SCAN puts rutile above anatase, and hcp Co above bcc.", "The gap in r²SCAN is typically 20 to 30% too narrow, by our tests."], "caution": "Some of these results are doubtful; see the notes after them.", "structure": {"cell": {"a": 4.951, "c": 7.315}, "sites": [["Si", "4a", 0, 0, 0], ["O", "8d", 0.0972, 0.25, 0.125]], "relaxed_in": "r²SCAN", "starting_structure": "a calculated one from the Materials Project"}, "values": {"host_band_gap_eV": 11.26, "stable_charges": [1, 0, -1], "transition_levels": [{"charges": "+1/0", "above_valence_band_eV": 7.81, "below_conduction_band_eV": 3.45}, {"charges": "0/-1", "above_valence_band_eV": 8.06, "below_conduction_band_eV": 3.2}]}, "ground_state": {"method": "r²SCAN", "program": "our DFT code", "energy_above_hull_meV_per_atom": 6, "magnetic_order": "none"}, "notes_on_the_results": {"notes": ["VASP then ran DD-RSH-CAM on three of the defect's structures and on the perfect cell, with the atoms held. Those are the states that were stable in r²SCAN or might become so, and the hybrid hasn't tested any other charge. The valence-band top is the perfect cell's highest level, moved by r²SCAN's step from its k-point to the true top, and the gap of 11.3 eV is DD-RSH-CAM's by our DFT code. DD-RSH-CAM's share of exact exchange falls from 100% at short range to 47% at long range, which is the inverse of the crystal's electronic permittivity, and is half way between at 0.4 Å.", "As the Fermi level rises through the gap, the defect's charge goes from +1 to 0, then −1. (+1/0) lies 7.81 eV above the valence-band top and 3.45 eV below the conduction-band bottom. (0/−1) lies 8.06 eV above the valence-band top and 3.20 eV below the conduction-band bottom.", "Counting from the valence-band top, the study from r²SCAN's energies, in HSE06's gap of 7.7 eV, has (+1/−1) at 5.20 eV. That puts (+1/−1) 2.51 eV below HSE06's conduction-band bottom.", "At a charge of +1, it has 2 Si at 1.75 Å, where O had 2 Si at 1.61 Å. At a charge of 0, with one unpaired electron and 57% of the atoms' spin on one Si, it has 1 Si at 1.58 Å, where O had 2 Si at 1.61 Å (of which 1 Si is now 2.79 Å away), and one Si atom has moved 1.2 Å away from the defect's site. At a charge of −1, it has 1 Si at 1.74 Å, where O had 2 Si at 1.61 Å (of which 1 Si is now 2.68 Å away), and lies 1.8 Å off the site.", "At a charge of 0, DD-RSH-CAM leaves a force of 1.2 eV/Å, net of any in the perfect cell, on an atom, so that state might gain up to some tenths of an eV by relaxing.", "At a charge of 0 at least one starting structure didn't settle, or rearranged the whole cell, and is left out.", "The remaining notes are on the crystal's structure and ground state.", "The crystal lies 6 meV per atom above another structure of this formula, a measured one (COD 9005017) in space group P3_221."]}, "run_times": {"this_property": ["Our DFT code, r²SCAN DFPT permittivity and Born charges with their ground state (6 atoms, 5×5×5 k-mesh, further k-points of its own for the field's response): 7 s on 4 vCPUs (AMD EPYC).", "Our DFT code, RPA@r²SCAN dielectric matrix at one q-point with its ground state (6 atoms, 2×2×2 k-mesh, 805 empty bands, 150 eV screening cutoff): 8 s on 4 vCPUs (AMD EPYC).", "Our DFT code, DD-RSH-CAM single point (6 atoms, 75 k-points): 9 s on 16 vCPUs (AMD EPYC).", "Our DFT code, r²SCAN single point (6 atoms, 5×5×5 k-mesh): 5 s on 4 vCPUs (AMD EPYC).", "Our DFT code, HSE06 single point (6 atoms, 75 k-points): 6 s on 16 vCPUs (AMD EPYC).", "Our DFT code, r²SCAN single point with band energies (6 atoms, 6×6×6 k-mesh, bands at 4 k-points): 5 s on 4 vCPUs (AMD EPYC).", "Our DFT code, r²SCAN DFPT Γ-point phonons, permittivity and Born charges with their ground state (6 atoms, 5×5×5 k-mesh, further k-points of its own for the field's response): 15 s on 4 vCPUs (AMD EPYC).", "pydefect, finite-size charge corrections, 10 runs: 1 to 4 s each on 4 vCPUs, summing to 29 s.", "Its runs, timed or not, include those on the perfect crystal, and the semilocal search for the defect's structures."]}}